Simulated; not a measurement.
{"formula": "La3Pd4Sn6", "space_group": "Pnma", "property": "electric field gradients and quadrupole couplings", "method": {"name": "r²SCAN", "program": "our DFT code", "known_error": "In our tests on 74 crystals, 83 quadrupole couplings of various elements lay typically 10% from the measured ones, and within 25% four times in five, though small ones can be far off."}, "notes": ["The gradients are for atoms at rest. Vzz is the tensor's principal value of largest size. A coupling is the size of eQVzz/h, for the isotope's tabulated quadrupole moment Q (Stone, IAEA, INDC(NDS)-0833, 2021). A site's number counts its element's sites in the structure's order.", "Spin–orbit coupling is left out, which can move the gradients at and beside Sn. In our tests it moved some heavy elements' by next to nothing, and Bi's in Bi₂Se₃ by over half."], "caution": "Some of these results are doubtful; see the notes after them.", "structure": {"cell": {"a": 17.005, "b": 4.666, "c": 15.724}, "sites": [["La", "4c", 0.1173, 0.25, 0.2481], ["La", "4c", 0.1489, 0.25, 0.9824], ["La", "4c", 0.3587, 0.25, 0.117], ["Pd", "4c", 0.2094, 0.25, 0.4721], ["Pd", "4c", 0.2166, 0.25, 0.7666], ["Pd", "4c", 0.4529, 0.25, 0.5997], ["Pd", "4c", 0.4876, 0.25, 0.8803], ["Sn", "4c", 0.0529, 0.25, 0.4616], ["Sn", "4c", 0.0562, 0.25, 0.769], ["Sn", "4c", 0.2931, 0.25, 0.6195], ["Sn", "4c", 0.3121, 0.25, 0.3352], ["Sn", "4c", 0.3282, 0.25, 0.8939], ["Sn", "4c", 0.4746, 0.25, 0.4166]], "relaxed_in": "r²SCAN", "starting_structure": "a calculated one from the Materials Project"}, "values": {"sites": {"La1": {"Vzz_1e21_V_per_m2": 4.6, "asymmetry": 0.11, "Vzz_axis": "towards a neighbouring Sn", "isotope": "139La", "quadrupole_coupling_size_MHz": 22.9, "highest_NQR_line_MHz": 4.9}, "La2": {"Vzz_1e21_V_per_m2": 2.52, "asymmetry": 0.61, "Vzz_axis": "at 63° to its shortest bond (to Sn)", "isotope": "139La", "quadrupole_coupling_size_MHz": 12.6, "highest_NQR_line_MHz": 2.59}, "La3": {"Vzz_1e21_V_per_m2": 3.9, "asymmetry": 0.08, "Vzz_axis": "towards a neighbouring Sn", "isotope": "139La", "quadrupole_coupling_size_MHz": 19.5, "highest_NQR_line_MHz": 4.17}, "Pd1": {"Vzz_1e21_V_per_m2": -3.95, "asymmetry": 0.61, "isotope": "105Pd", "quadrupole_coupling_size_MHz": 63.0, "highest_NQR_line_MHz": 17.8}, "Pd2": {"Vzz_1e21_V_per_m2": -4.73, "asymmetry": 0.57, "isotope": "105Pd", "quadrupole_coupling_size_MHz": 75.5, "highest_NQR_line_MHz": 21.4}, "Pd3": {"Vzz_1e21_V_per_m2": -4.93, "asymmetry": 0.8, "isotope": "105Pd", "quadrupole_coupling_size_MHz": 78.7, "highest_NQR_line_MHz": 21.5}, "Pd4": {"Vzz_1e21_V_per_m2": 1.46, "asymmetry": 0.85, "isotope": "105Pd", "quadrupole_coupling_size_MHz": 23.4, "highest_NQR_line_MHz": 6.33}, "Sn1": {"Vzz_1e21_V_per_m2": -15.5, "asymmetry": 0.4}, "Sn2": {"Vzz_1e21_V_per_m2": 14.1, "asymmetry": 0.08}, "Sn3": {"Vzz_1e21_V_per_m2": 2.17, "asymmetry": 0.63}, "Sn4": {"Vzz_1e21_V_per_m2": 16.6, "asymmetry": 0.28}, "Sn5": {"Vzz_1e21_V_per_m2": -16.4, "asymmetry": 0.21}, "Sn6": {"Vzz_1e21_V_per_m2": 16.6, "asymmetry": 0.34}}}, "ground_state": {"method": "r²SCAN", "program": "our DFT code", "energy_above_hull_meV_per_atom": 0, "magnetic_order": "none"}, "notes_on_the_results": {"notes": ["The gradient at Pd1, Pd2, Pd3 and Pd4 is what is left of large parts that cancel. In our repeats of gradients over 0.3 × 10²¹ V/m² that passed our other checks, our DFT code's and VASP's sizes differed by over a quarter at 3 of 36 sites of Pd and 12 of 55 of Pt.", "At Pd1, Pd2, Pd3, Pd4, Sn1, Sn2, Sn3, Sn4, Sn5 and Sn6, a coarser mesh of k-points may change the gradient by up to a quarter, or by 0.04 × 10²¹ V/m² where it is small.", "Where the asymmetry is near 1, Vzz's sign and axis say little."]}, "run_times": {"this_property": ["Our DFT code, r²SCAN single point with electric field gradients, 2 runs (52 atoms): 84 s (60 k-points) and 2.6 min (108 k-points) on 16 vCPUs (AMD EPYC)."]}}